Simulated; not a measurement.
{"formula": "Ba2MgAg2", "space_group": "C2/m", "property": "orbital make-up of the electronic states", "method": {"name": "r²SCAN, with Löwdin's projections of the states", "program": "our DFT code", "known_error": "In our tests on 61 crystals, our DFT code and VASP agreed within 0.05 eV on a centre and 1 point on a share nine times in ten, but another choice of orbitals often changes a share by 10 to 60% of itself, and typically moves a centre by 0.1 eV, or by 0.3 for an early metal's d and 0.7 for a metal's p."}, "notes": ["Our DFT code projects the states on free atoms' orbitals, made orthogonal by Löwdin's method, and our own script averages over energy, so counts and shares are approximate.", "A shell's centre is the mean energy of the middle 80% of its filled states, over all its element's atoms, and its marks are the means around their 10% and 90% points. Its count includes its share of the bonds, so a formally empty shell has one too.", "Energies are from the Fermi level, and states are counted down to −12 eV, or −17 for Ba 5p. A shell may have gaps between its marks, so its centre is a mean and needn't be a level. Weight in a distant band can pull a mark far out, and the centre too.", "Densities of states are of both spins, and are converged to about 5%, except beside narrow peaks and in dips. Those at the Fermi level are averaged over about 0.1 eV, so beside a steep edge they take in its tail.", "The empty d shell of Ba is projected on for the shares, and not for the counts.", "The d shell of Ba is wide enough to take in part of the neighbours' states, so its weight at the Fermi level can be too high.", "These states are calculated without spin–orbit coupling, which would split Ba 5p."], "caution": "Some of these results are doubtful; see the notes after them.", "structure": {"cell": {"a": 13.477, "b": 4.731, "c": 12.116, "beta": 119.74}, "sites": [["Ba", "4i", 0.0037, 0, 0.1736], ["Ba", "4i", 0.1849, 0, 0.6181], ["Mg", "4i", 0.2707, 0, 0.1131], ["Ag", "4i", 0.3706, 0, 0.9433], ["Ag", "4i", 0.5011, 0, 0.6196]], "relaxed_in": "r²SCAN", "starting_structure": "a calculated one from the Alexandria database"}, "values": {"filled_shells": {"Ba 5p": {"electrons_per_atom": 6.0, "centre_eV": -14.43, "lower_mark_eV": -14.7, "upper_mark_eV": -14.2}, "Ag 4d": {"electrons_per_atom": 9.9, "centre_eV": -5.04, "lower_mark_eV": -5.4, "upper_mark_eV": -4.6}}, "states_at_the_fermi_level_per_eV_per_atom": 0.65, "mean_states_per_eV_per_atom_in_ranges_from_the_fermi_level": {"−1.5 to 0 eV": 0.44, "−0.3 to 0 eV": 0.56, "0 to 0.3 eV": 0.81, "0 to 1.5 eV": 1.02}, "shares_at_the_fermi_level_percent": {"Ba 5d": 59, "Ag 4d": 2, "the rest": 40}, "states_at_the_fermi_level_per_eV_per_atom_of_its_element": {"Ba 5d": 0.95, "Ag 4d": 0.027}}, "ground_state": {"method": "r²SCAN", "program": "our DFT code", "energy_above_hull_meV_per_atom": 18, "magnetic_order": "none"}, "notes_on_the_results": {"notes": ["Within 1.5 eV of the Fermi level the density of states, per eV and atom and averaged over about 0.1 eV, is highest (1.34) at +1.00 eV. Within 1.5 eV of the Fermi level it is lowest (0.31) at −1.35 eV.", "The rest of the states lies in shells that aren't named, such as most elements' outer s, or in no orbital, as between the atoms. At the Fermi level it is so large that the named shells are a poor description. Most metals' empty p shells aren't projected on, so their neighbours' counts and shares take in part of that weight."]}, "run_times": {"this_property": ["Our DFT code, r²SCAN single point with density of states, 2 runs (10 atoms, 8×8×8 k-mesh, 15×15×15 k-mesh for the density of states): 2.2 to 2.3 min each on 16 vCPUs (AMD EPYC).", "Of these, the runs added for the analysis of the shells (methods run: r²SCAN) used 35 vCPU-minutes.", "Of these, the runs added for the analysis of the Fermi level (methods run: r²SCAN) used 37 vCPU-minutes.", "A calculation may also rest on runs that weren't added for it."]}}